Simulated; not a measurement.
{"material": "amorphous B₇₄N₂₆ at 3.061 g/cm³", "family": "covalent amorphous films", "design": {"base": "B", "second": "N", "second_percent": 26, "third": null, "third_percent": 0, "fourth": null, "fourth_percent": 0, "packing": 102}, "nominal_atomic_percent": {"B": 74.0, "N": 26.0}, "method": "One cell of this glass, which learned potentials quenched from the melt and DFT then relaxed. One cell's values scatter about the glass's. Springs hindered gas molecules from forming while it was hot, and where there is Si they also hinder any O from bonding to C or H. The density is an input. So fast a quench leaves far more dangling bonds than a real film has, and the composition may really crystallise or unmix. VASP then calculated the cells in r²SCAN+rVV10 at one k-point, without spin. A cell counts as relaxed if no force is over 0.15 eV/Å. A learned potential proposes how the ions follow a strain or a field, and directions in which it slides are pinned. That can leave one cell's modulus a fifth too high. The moduli are Voigt's averages, an upper bound. Neighbours are counted within 0.4 Å of the sum of their covalent radii but not across four-membered rings, and their means are over the atoms other than hydrogen. The mean bond length averages each kind of bond's median, and leaves out bonds to hydrogen. The formation energy is from the elements' crystals and molecules, whose runs had their own cutoff and k-meshes, with no correction. The electrons' responses are plain r²SCAN's. The spectrum is of independent electrons on a finer mesh, with the empty bands raised by HSE06's shift. The index is at 633 nm, from ε∞ in a finite field, with that spectrum's dispersion. A defect's absorption can pull a cell's index below √ε∞.", "check_against_measurements": {"summary": "Against measurements on deposited films, at their measured densities, this method's mean error, and its root-mean-square error in a change, were: Young's modulus 15% high and 31% (9 cases, and 4 with no value); index 31% high and 76% (10 cases, and 7 with no value); dielectric constant κ 4% low and 23% (13 cases, and 1 with no value). Over amorphous materials of all sorts, they were 1% high and 2% for 50 bond lengths, and 1% high and 13% for 53 coordination numbers. The index did no better than predicting no change. No formation energy or thermal conductivity was compared.", "properties": {"Young's modulus": {"bar": "missed, with an error in a change of 31%, against a bar of 22% and 143% for predicting no change", "least_change_taken_as_resolved": "37%"}, "dielectric constant κ": {"bar": "missed, with an error in a change of 23%, against a bar of 15% and 40% for predicting no change", "least_change_taken_as_resolved": "27%"}, "mean bond length": {"bar": "missed, with an error in a change of 2.7% among films, against a bar of 2% and 22% for predicting no change", "least_change_taken_as_resolved": "4%"}, "mean coordination number": {"bar": "missed, with an error in a change of 13% (15% among films), against a bar of 10% and 69% for predicting no change", "least_change_taken_as_resolved": "17%"}}, "failed": {"refractive index": "an error in a change of 76%, against a bar of 3.5% and 18% for predicting no change"}}, "atoms_in_the_cell": {"B": 74, "N": 26}, "density_g_per_cm3": 3.061, "youngs_modulus_gpa": 527.313, "mean_coordination": 4.86, "mean_bond_length_angstrom": 1.67, "formation_energy_ev_per_atom": -0.231, "pressure_gpa": 17.858, "bulk_modulus_gpa": 305.779, "shear_modulus_gpa": 217.434, "failures": [], "structure_from_the_learned_potential": {"cubic_cell_side_angstrom": 8.579, "positions_angstrom": {"B": [[3.047, 6.324, 6.836], [3.273, 0.682, 5.902], [4.204, 1.221, 2.273], [3.406, 7.562, 0.154], [7.227, 3.728, 6.502], [6.745, 1.099, 1.774], [2.192, 7.955, 6.294], [5.022, 7.807, 0.969], [2.402, 0.834, 1.23], [4.535, 1.661, 4.699], [6.499, 0.242, 5.621], [3.708, 4.815, 7.584], [4.403, 1.26, 8.256], [6.593, 6.046, 0.805], [4.029, 5.28, 5.875], [1.259, 4.602, 5.566], [5.779, 3.92, 5.435], [6.975, 2.243, 7.192], [7.077, 5.225, 3.543], [6.285, 7.548, 8.285], [5.877, 7.856, 3.225], [2.644, 6.207, 2.886], [3.896, 7.809, 6.664], [4.715, 4.06, 1.544], [4.601, 2.474, 6.833], [6.439, 2.881, 1.754], [3.005, 5.976, 0.008], [6.03, 6.141, 5.6], [6.663, 6.394, 7.12], [7.08, 4.14, 0.65], [8.178, 3.584, 8.146], [7.925, 2.779, 5.139], [3.5, 5.189, 4.168], [1.627, 0.266, 3.558], [1.169, 4.467, 8.19], [3.169, 3.375, 3.304], [1.333, 2.358, 4.854], [3.434, 3.786, 5.173], [5.192, 5.18, 3.249], [0.223, 4.986, 6.869], [5.482, 4.851, 0.101], [1.692, 0.624, 5.173], [8.172, 4.525, 5.366], [8.386, 6.659, 6.865], [6.095, 2.854, 3.367], [4.738, 6.281, 4.538], [2.571, 5.256, 1.573], [8.275, 0.174, 1.939], [0.793, 4.392, 3.836], [5.588, 7.699, 6.567], [1.27, 7.114, 3.198], [4.761, 8.281, 8.006], [0.361, 2.011, 0.077], [7.583, 0.899, 3.451], [5.673, 3.26, 0.414], [2.234, 2.552, 7.093], [4.72, 0.076, 5.204], [3.383, 7.683, 2.988], [5.113, 5.717, 1.593], [7.874, 6.055, 2.01], [8.04, 3.514, 2.027], [1.062, 7.553, 4.894], [2.737, 2.897, 0.821], [6.293, 6.387, 2.544], [3.74, 6.596, 1.531], [1.534, 6.247, 6.084], [0.727, 2.384, 2.397], [5.701, 4.935, 6.815], [1.409, 8.573, 7.623], [7.58, 8.551, 8.122], [0.957, 7.123, 0.598], [7.965, 7.223, 4.961], [0.285, 1.438, 6.096], [1.769, 5.78, 4.336]], "N": [[4.522, 7.681, 4.033], [3.69, 1.67, 0.891], [7.897, 0.905, 0.666], [8.334, 4.758, 2.782], [7.047, 8.28, 4.298], [2.883, 0.432, 2.621], [2.514, 3.661, 8.063], [6.024, 4.179, 3.973], [7.415, 5.819, 4.837], [4.406, 2.221, 3.35], [0.228, 7.252, 1.992], [3.463, 1.658, 7.052], [0.444, 0.961, 2.946], [5.579, 2.286, 7.861], [7.444, 0.912, 6.636], [1.562, 3.055, 3.508], [3.229, 3.891, 1.831], [0.202, 7.65, 7.916], [2.1, 8.246, 0.367], [5.44, 0.254, 2.013], [2.09, 3.309, 5.743], [1.067, 1.555, 7.391], [1.485, 2.084, 1.131], [4.696, 2.914, 5.512], [7.117, 2.143, 4.142], [1.547, 5.647, 0.478]]}}, "structure_relaxed_by_dft": {"cubic_cell_side_angstrom": 8.579, "positions_angstrom": {"B": [[3.081, 6.373, 6.873], [3.266, 0.688, 5.89], [4.224, 1.221, 2.265], [3.388, 7.559, 0.147], [7.281, 3.736, 6.47], [6.724, 1.16, 1.701], [2.188, 7.947, 6.293], [5.013, 7.813, 0.959], [2.403, 0.854, 1.23], [4.608, 1.64, 4.714], [6.465, 0.25, 5.615], [3.699, 4.781, 7.567], [4.408, 1.259, 8.249], [6.538, 6.121, 0.835], [4.034, 5.247, 5.857], [1.32, 4.625, 5.637], [5.753, 3.953, 5.448], [7.002, 2.257, 7.152], [7.06, 5.224, 3.564], [6.25, 7.548, 8.336], [5.857, 7.862, 3.204], [2.672, 6.219, 2.885], [3.916, 7.821, 6.641], [4.755, 4.024, 1.559], [4.586, 2.489, 6.819], [6.385, 2.924, 1.72], [3.016, 5.949, 8.576], [6.069, 6.186, 5.6], [6.532, 6.368, 7.18], [7.086, 4.204, 0.608], [8.194, 3.581, 8.146], [7.934, 2.795, 5.114], [3.566, 5.2, 4.172], [1.642, 0.238, 3.545], [1.213, 4.445, 8.18], [3.16, 3.306, 3.294], [1.318, 2.326, 4.878], [3.441, 3.767, 5.153], [5.162, 5.164, 3.237], [0.257, 4.942, 6.898], [5.448, 4.851, 0.08], [1.677, 0.632, 5.162], [8.217, 4.586, 5.368], [8.199, 6.443, 7.195], [6.043, 2.869, 3.347], [4.731, 6.364, 4.644], [2.563, 5.245, 1.582], [8.271, 0.171, 1.904], [0.819, 4.386, 3.833], [5.582, 7.697, 6.551], [1.248, 7.11, 3.236], [4.722, 8.291, 8.02], [0.349, 2.028, 0.067], [7.609, 0.92, 3.431], [5.675, 3.256, 0.345], [2.252, 2.53, 7.1], [4.704, 0.072, 5.207], [3.363, 7.723, 3.001], [5.099, 5.71, 1.602], [7.845, 6.03, 2.012], [8.0, 3.483, 2.091], [1.022, 7.599, 4.959], [2.752, 2.895, 0.826], [6.262, 6.375, 2.573], [3.739, 6.599, 1.535], [1.697, 6.307, 5.937], [0.722, 2.354, 2.402], [5.646, 4.921, 6.84], [1.401, 8.534, 7.621], [7.555, 8.542, 8.101], [0.962, 7.109, 0.623], [8.003, 7.243, 4.722], [0.307, 1.383, 6.091], [1.767, 5.729, 4.241]], "N": [[4.498, 7.711, 4.027], [3.714, 1.693, 0.887], [7.879, 0.909, 0.644], [8.317, 4.725, 2.797], [7.033, 8.3, 4.244], [2.898, 0.467, 2.619], [2.547, 3.641, 8.063], [6.012, 4.196, 3.994], [7.449, 5.861, 4.842], [4.451, 2.21, 3.356], [0.203, 7.228, 1.99], [3.462, 1.666, 7.052], [0.45, 0.919, 2.916], [5.597, 2.299, 7.805], [7.464, 0.9, 6.626], [1.559, 3.012, 3.52], [3.234, 3.877, 1.859], [0.169, 7.596, 7.927], [2.08, 8.248, 0.392], [5.442, 0.268, 2.001], [2.105, 3.299, 5.742], [1.063, 1.526, 7.397], [1.483, 2.101, 1.131], [4.689, 2.918, 5.498], [7.166, 2.19, 4.065], [1.559, 5.618, 0.5]]}}, "run_times": ["melt and quenches on learned NEPs in LAMMPS, and an anneal on PET-MAD-S 1.6, 6 runs (100 atoms): 3,576 to 5,755 s each on 4 vCPUs (AMD EPYC, Intel Xeon).", "r²SCAN+rVV10 relaxation in VASP, 6 runs (100 atoms): 422 to 894 s each on 16 vCPUs (AMD EPYC).", "r²SCAN response to a field in VASP, 2 runs (100 atoms): 456 to 833 s each on 16 vCPUs (AMD EPYC, Intel Xeon).", "r²SCAN+rVV10 force constants in VASP, 2 runs (100 atoms): 329 to 568 s each on 16 vCPUs (AMD EPYC, Intel Xeon).", "r²SCAN+rVV10 elastic constants in VASP, 6 runs (100 atoms): 518 to 1,134 s each on 16 vCPUs (AMD EPYC, Intel Xeon).", "HSE06 levels in VASP, 4 runs (100 atoms): 51 to 63 s each on 16 vCPUs (AMD EPYC).", "r²SCAN optical spectrum in VASP, 4 runs (100 atoms): 129 to 245 s each on 16 vCPUs (AMD EPYC, Intel Xeon).", "r²SCAN response to a field in VASP, with no result, 2 runs: 976 to 2,942 s each on 16 vCPUs (AMD EPYC, Intel Xeon)."]}